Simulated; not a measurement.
{"formula": "MgZnS2", "space_group": "Pmn2_1", "property": "elastic stiffness", "method": {"name": "r²SCAN, from the stresses under strains of about 1% with the atoms relaxed, at 0 K", "program": "dft", "known_error": "In our tests of r²SCAN on semiconductors and insulators without moments, the bulk modulus was typically 6% from the measured one (167 crystals), and the shear modulus 4%, mostly too high (57)."}, "notes": ["The constants are the independent ones, in Voigt's notation, with x along a and y in the plane of a and b.", "The first three moduli are a polycrystal's, as Hill's means of Reuss's and Voigt's bounds, and they give the sound speeds and the Debye temperature. The hydrostatic bulk modulus is a single crystal's, in the limit of zero pressure. The minimum conductivity is Cahill's estimate of what vibrations alone would carry in the same solid fully disordered, at high temperature, and isn't the crystal's.", "An elastically stable crystal can still have unstable vibrations.", "The remaining notes are on the crystal's structure and ground state.", "The gap in r²SCAN is typically 20 to 30% too narrow, by our tests."], "values": {"bulk_modulus_GPa": 68.0, "shear_modulus_GPa": 26.4, "young_modulus_GPa": 70.0, "poisson_ratio": 0.33, "elastically_stable": true, "elastic_constants_GPa": {"C11": 106, "C12": 53.0, "C13": 43.3, "C22": 107, "C23": 46.6, "C33": 113, "C44": 23.6, "C55": 24.1, "C66": 24.2}, "density_g_per_cm3": 3.03, "hydrostatic_bulk_modulus_GPa": 68.0, "bulk_modulus_bounds_GPa": [68.0, 68.0], "shear_modulus_bounds_GPa": [26.1, 26.6], "universal_anisotropy_index": 0.1, "bulk_over_shear_modulus": 2.58, "young_moduli_along_x_y_z_GPa": [75.3, 74.4, 87.6], "linear_compressibilities_along_x_y_z_per_TPa": [5.08, 4.64, 4.99], "longitudinal_sound_speed_km_per_s": 5.84, "transverse_sound_speed_km_per_s": 2.95, "mean_sound_speed_km_per_s": 3.31, "debye_temperature_K": 356, "minimum_lattice_thermal_conductivity_W_per_m_K": 0.86}, "structure": {"cell": {"a": 3.906, "b": 6.812, "c": 6.344}, "sites": [["Mg", "2a", 0, 0.0871, 0], ["Zn", "2a", 0, 0.4197, 0.4992], ["S", "2a", 0, 0.0943, 0.6158], ["S", "2a", 0, 0.427, 0.1282]], "relaxed_in": "r²SCAN", "starting_structure": "a calculated one from the Alexandria database"}, "ground_state": {"method": "r²SCAN", "program": "dft", "energy_above_hull_meV_per_atom": 26, "magnetic_order": "none"}, "run_times": {"this_property": ["r²SCAN relaxation in a fixed cell for the elastic constants, 6 runs (8 atoms, 120 k-points, 4 steps): 7 to 14 s each on 16 vCPUs (AMD EPYC), summing to 61 s.", "r²SCAN relaxation in a fixed cell for the elastic constants (8 atoms, 120 k-points, 1 step): 12 s on 4 vCPUs (AMD EPYC).", "Together these used 17 vCPU-minutes."]}}